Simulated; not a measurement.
{"formula": "SrNiUSe3", "space_group": "Cmcm", "property": "magnetic ground state among collinear orders", "method": {"name": "r²SCAN", "program": "dft", "known_error": "On compounds of Ce, Yb and the actinides in our tests, it told rightly whether a magnet has a net moment or is an antiferromagnet in 29 of 41, and gave moments to 30 of 43 that have no magnetic order. Its competing phases and elements may have used any of our builds. Put on one zero, their energies agreed within 0.13 meV per atom in nine of ten, but about one magnetic run in fifty ended in another state."}, "notes": ["The moments are spins alone, and a site's is that within a sphere whose radius is about 0.4 of its atom's shortest bond.", "A label such as Se1 counts that element's sites, in the structure's order.", "The values with spin–orbit coupling rest on a further run, with no atom moved and the spins started along c. All the others leave it out. A small change in an actinide's spin doesn't show that the coupling matters little.", "A partly filled 5f shell has several states in r²SCAN, and a calculation can end in one that is up to 0.1 eV per atom above the lowest, with another gap and another ranking of the magnetic orders.", "The moments on uranium are the spins alone, without the orbital moment, which opposes the spin and is usually as large or larger. The real moments on uranium, and their order, may be quite different, or they may vanish.", "r²SCAN puts the filled 5f levels of uranium too high and the empty ones too low, so the real gap may be much wider than r²SCAN's."], "caution": "Some of these results are doubtful; see the notes after them.", "values": {"magnetic_order": "ferrimagnetic", "kind_of_order_is_decided_in_this_method": false, "net_moment_μB_per_formula_unit": 2.0, "magnetisation_T": 0.16, "site_moments_μB": {"Ni": -0.42, "U": 2.22, "Se1": -0.05, "Se2": -0.04}, "with_spin_orbit": {"sizes_of_spin_moments_μB": {"Ni": 0.38, "U": 2.07}, "net_spin_moment_μB_per_formula_unit": 1.91}, "without_it_on_the_same_k_points": {"sizes_of_spin_moments_μB": {"Ni": 0.42, "U": 2.22}, "net_spin_moment_μB_per_formula_unit": 2.0}}, "structure": {"cell": {"a": 4.052, "b": 13.565, "c": 10.585}, "sites": [["Sr", "4c", 0, 0.253, 0.25], ["Ni", "4c", 0, 0.5263, 0.25], ["U", "4a", 0, 0, 0], ["Se", "4c", 0, 0.9258, 0.25], ["Se", "8f", 0, 0.3605, 0.5745]], "relaxed_in": "r²SCAN", "starting_structure": "a calculated one from the Alexandria database"}, "ground_state": {"method": "r²SCAN", "program": "dft", "energy_above_hull_meV_per_atom": 47}, "notes_on_the_results": {"notes": ["By their coarse meshes of k-points, the list's energies can be several meV off.", "The magnetic order is undecided, since the lowest states are too close to rank with confidence. One of them has opposed spins and no net moment, and the values are for another.", "This is the lowest state found from 14 collinear starts. The list's distances and energies, per U, are from rougher runs with fewer k-points, on the structure relaxed from parallel spins. Some spins of a parallel start turned over by themselves, so there is no relaxed parallel state to compare with. The gap depends on the order: in r²SCAN and on the same k-points, another state, with opposed spins and no net moment, has a gap that is 0.10 eV wider. The list leaves out further states, from +26 up."]}}